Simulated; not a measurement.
{"formula": "InN", "space_group": "P6_3mc", "property": "thermal expansion", "method": {"name": "the quasi-harmonic approximation to first order (Grüneisen's relation), by finite displacements in r²SCAN", "program": "The DFT code for the forces and stresses, with our own scripts for the phonons and their sums", "known_error": "In our test of r²SCAN on 24 metals, mostly elements, the mean coefficient near 300 K was typically 10% from the measured one, and nine in ten were within 27%, while along an axis r²SCAN and PBEsol differed by up to 7 × 10⁻⁶/K in seven metals, and by 17 in a layered one."}, "notes": ["The phonons are frozen waves at 4 special wavevectors, in supercells of up to 16 atoms, with the crystal pulled and pushed by up to 0.8%.", "The modes and the stiffness are kept as at 0 K, so above 300 K a real crystal's coefficient usually rises further than these do.", "The full quasi-harmonic approximation, which lets the crystal soften as it swells, is no surer than the first order. Here it takes each frequency as a straight line in the strain, which raised its value by 1 to 8% in our test on seven cubic crystals.", "In a metal the axes are much less sure than their mean.", "Left out are defects, melting and other changes of phase, and any anharmonicity beyond the modes' shift with strain.", "Its gap is so narrow that its electrons were smeared as a metal's are.", "A mean coefficient is over the directions, and at one temperature unless a range is named. The bulk moduli are Reuss's bound. Those at 0 and 300 K are the static lattice's at those temperatures' volumes, so they have only the softening that comes from swelling. The modes are grouped by frequency, and their Grüneisen parameters are weighted by heat capacity. Those, the thermal pressures and any compliances are at the volume of 0 K with zero-point motion, and the mean coefficient is the thermal pressure over three times the modulus there."], "caution": "Some of these results are doubtful; see the notes after them.", "structure": {"cell": {"a": 3.548, "c": 5.722}, "sites": [["In", "2b", "1/3", "2/3", 0], ["N", "2b", "1/3", "2/3", 0.3794]], "relaxed_in": "r²SCAN", "starting_structure": "a measured one from the Crystallography Open Database"}, "values": {"mean_linear_expansion_at_300_K_1e-6_per_K": 3.9, "expansion_by_axis_at_300_K_1e-6_per_K": {"a": 3.9, "b": 3.9, "c": 3.8}, "thermal_pressure_by_axis_at_300_K_MPa_per_K": {"a": 1.6, "b": 1.6, "c": 1.5}, "compliances_at_0_K_per_TPa": {"S11 + S12": 3.88, "S13": -1.53, "S33": 5.67}, "mean_linear_expansion_by_temperature_1e-6_per_K": {"100 K": null, "200 K": 2.5, "300 K": 3.9, "400 K": 4.6, "500 K": 5.0, "700 K": 5.4, "1000 K": 5.6, "1300 K": 5.7}, "mean_linear_expansion_from_300_to_1000_K_1e-6_per_K": 5.2, "fully_quasi_harmonic_expansion_at_300_K_1e-6_per_K": 3.9, "mean_gruneisen_parameter_at_300_K": 0.77, "mean_frequency_by_half_of_the_modes_cm-1": {"lower": 137, "upper": 525}, "gruneisen_parameter_by_half_of_the_modes": {"lower": 0.3, "upper": 1.5}, "part_of_mean_expansion_by_half_of_the_modes_1e-6_per_K": {"lower": 0.9, "upper": 2.9}, "thermal_pressure_at_300_K_MPa_per_K": 1.6, "zero_point_swelling_percent_of_volume": 0.59, "volume_at_300_K_Å3_per_atom": 15.71, "density_at_300_K_g_per_cm3": 6.81, "static_bulk_modulus_GPa": 140, "bulk_modulus_at_0_K_GPa": 137, "bulk_modulus_at_300_K_GPa": 136, "heat_capacity_at_constant_pressure_at_300_K_J_per_K_mol_atoms": 19.6, "specific_heat_at_300_K_J_per_g_K": 0.304}, "measured": ["The measured bulk modulus is 125.5 GPa, by x-ray diffraction under pressure (Ueno et al., Physical Review B, 1994).", "The measured heat capacity is 19.32 J/(K·mol of atoms), at 297 K, by differential scanning calorimetry (Krukowski et al., Journal of Physics and Chemistry of Solids, 1998).", "Measured: bulk modulus 125 GPa (wurtzite, X-ray diffraction).", "Measured: bulk modulus 140 GPa (wurtzite, 300 K, adiabatic, derived from measured elastic constants).", "Measured: bulk modulus 139 GPa (wurtzite, X-ray).", "Measured: density 6.88 g/cm³ (wurtzite, 300 K).", "Measured: density 6810 kg/m³ (wurtzite, 300 K).", "Measured: density 6.88 g/cm³.", "Measured: heat capacity 41.8 J/(mol K) (wurtzite, 300 K).", "Measured: heat capacity 41.87 J/(mol K), or 20.93 J/(K·mol of atoms) (wurtzite, 300 K).", "Measured: heat capacity 41.7 J/(mol K) (298 K).", "Measured: linear thermal expansion coefficient 3.8 10⁻⁶/K (wurtzite, 298 K).", "Measured: linear thermal expansion coefficient 3.9 10⁻⁶/K (in the basal plane, 300 K).", "Measured: linear thermal expansion coefficient 3 10⁻⁶/K (along c).", "Measured: linear thermal expansion coefficient 3.8 10⁻⁶/K (in the basal plane, 295 K).", "Measured: linear thermal expansion coefficient 2.95 10⁻⁶/K (along c, 300 K).", "Measured: linear thermal expansion coefficient 2.9 10⁻⁶/K (along c).", "Measured: volume 15.39 Å³/atom (diffraction)."], "ground_state": {"method": "r²SCAN", "program": "dft", "energy_above_hull_meV_per_atom": 0, "magnetic_order": "none"}, "notes_on_the_results": {"notes": ["As a check, a set that samples the zone more coarsely (4 special wavevectors, in supercells of up to 16 atoms) gives a mean coefficient of 4.1 × 10⁻⁶/K and a mean Grüneisen parameter of 0.81. Along an axis the two sets' coefficients differ by up to 0.3 × 10⁻⁶/K. Both sets were chosen by the learned potentials PET-OMAD and PET-MAD, which give 4.9 and 3.8 × 10⁻⁶/K for the mean coefficient, on structures that the potentials relaxed and DFT didn't.", "At 100 K these wavevectors give a mean coefficient of 0.6 × 10⁻⁶/K, which may be far off and isn't counted as a result, since they stand poorly for the lowest modes.", "In the coarser set of wavevectors, the Grüneisen parameters of the groups of modes differ by up to 0.07, and their mean frequencies by up to 1%.", "Modes with a negative Grüneisen parameter cancel 13% of what the rest adds to the mean coefficient. In the coarser set that share is 9%.", "In DFT the crystal passes our test of stability at the wavevectors that give these numbers, near the volume that zero-point motion gives it. It is stable throughout the zone in the learned potentials PET-OMAD, PET-MAD and PET-OMat, on structures that the potentials relaxed and DFT didn't.", "A separate calculation of its harmonic spectrum, by frozen waves, found no imaginary mode at its own wavevectors.", "The remaining notes are on the crystal's structure and ground state.", "In r²SCAN, a gap as narrow as this crystal's is often half the real one, or less."]}, "run_times": {"this_property": ["The learned potential PET-OMAD, relaxation, and quasi-harmonic phonons in supercells (4-atom unit cell): 54 s on 4 vCPUs (Intel Xeon).", "The learned potential PET-MAD, relaxation, and quasi-harmonic phonons in supercells (4-atom unit cell): 69 s on 4 vCPUs (Intel Xeon).", "The learned potential PET-OMat, relaxation, and quasi-harmonic phonons in supercells (4-atom unit cell): 73 s on 4 vCPUs (AMD EPYC).", "r²SCAN single point, 12 runs (4 atoms, 2,560 k-points): 5 to 10 s each on 4 vCPUs, summing to 99 s.", "r²SCAN single point, 136 runs (16 atoms): from 8 s (112 k-points) to 47 s (120 k-points) on 16 vCPUs, summing to 33 min.", "Together these used 9.2 vCPU-hours."]}}